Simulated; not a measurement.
{"what": "The passage of one Zr atom through monolayer h-BN with a divacancy.", "series": ["Metals through monolayer h-BN with a divacancy (the metal changes)", "Zr through openings in monolayer h-BN (the opening changes)", "Zr through sheets with a divacancy (the sheet changes)"], "method": "Plane-wave PAW DFT in our DFT code, with a smooth cutoff about 510 eV, Gaussian smearing of 0.01 eV, a dipole correction and a search for lower electronic states at each minimum and top. Structures, and every value that names no other method, are from r²SCAN+rVV10 on Γ alone, at its own lattice constant. The values of HSE06+rVV10, rev-vdW-DF2, RPBE are single points at those structures, and not their own minima or saddles. HSE06's rVV10 has our DFT code's own fitted damping. RPBE has no dispersion. The periodic cell is neutral, with one guest, and the sheet free-standing, with no substrate, metal film or field. Energies are static, with no zero-point or thermal terms, and with collinear spin and no spin–orbit coupling.", "search": "The learned potential PET-MAD-S 1.6 proposed the structures: it dropped the atom on up to ten spots of each face (or of one, where they're alike) and put it at 16 random places in the sheet, all within 2.5 Å of the defect's middle, and relaxed 14 ways through, of which 1 had its minima relaxed in DFT. The minima and tops given here were then relaxed in r²SCAN+rVV10, with every atom free and the cell fixed, the tops by a climbing elastic band. The atom was also dropped into the widest channel in r²SCAN+rVV10 itself. The path is the lowest over all those hops, which may be joined through copies by symmetry. Hops that looked far lower than the highest weren't climbed. No path was tried on which the atom stays behind in place of one of the sheet's, so a lower route may exist.", "lab_check": "The barriers are unchecked, as we found no measured one for a metal's passage through a known opening. Against related measurements, mostly on supported sheets or bulk crystals, r²SCAN+rVV10 missed two of our marks. Taking a top under the free atom's energy plus 0.3 eV as passable, it gave 4 of 5 reported outcomes (3 of them inferred with DFT's help), but not the only one that was blocked, Au at bilayer silica. For K on graphene it gave a binding 46% (0.46 eV) stronger, and a height just over 7% lower, than those on graphite, against marks of 25% and 7%. It met our marks on 6 bond lengths in graphene's holes (1.2% off on average; 4 are EXAFS fits of N-doped carbon powders) and on adatoms' sites and magnetism (5 of 6 right, but not Co's site).", "known_errors": "The search can miss a lower path or minimum. A second one, with other random starts and twice the effort, moved 5 of 58 random cases' barriers by over 0.1 eV: one down by 0.4 eV (53%), and four up by 8 to 14%. Another learned potential led DFT to a barrier over 0.1 eV lower in 2 of 27 (by 4 to 5%), and to such a deeper minimum in 1 of 28 (by 7% of its binding). Cells about twice as large moved 10 barriers by 0.05 eV on average (1.5% of their mean, but 45% of the smallest), and their binding energies by up to 7%, though the cases that depend most on the k-mesh weren't among them. In 4 cases VASP, on the same structures, differed by up to 0.02 eV in the barrier (at most 8%) and up to 0.13 eV in the binding energy (29% of that one).", "definitions": "A minimum counts if the guest has pulled none of the sheet's atoms from its place and lies within 3.3 Å of the defect's axis, or else only where no other was found. A landing is the lowest such one that an atom dropped from that side relaxed into, which can lie within the sheet, or at which the proposed paths stopped at over 0.5 Å from the middle on that side, if the way from there has the same top. A barrier is the path's top over that landing, so it leaves out the energy to get away again afterwards. The binding energy is the free atom's and the empty sheet's, less that of the deepest minimum that counts, which needn't lie on the path. A height is over the sheet's middle plane, as that lies about the atom. The solid metal is hcp Zr.", "doubts": ["Some of these results are doubtful; see the notes after them."], "empty_sheet": {"cell": "B35N35", "unstrained_lattice_constant_A": 2.499, "faces_are_alike": true, "widest_straight_channel_radius_to_the_nuclei_A": 1.9, "buckling_A": 0.02, "cell_moment_muB": {"r²SCAN+rVV10": 0.0, "HSE06+rVV10": 0.0, "rev-vdW-DF2": 0.0, "RPBE": 0.0}, "highest_filled_and_lowest_empty_level_from_the_upper_vacuum_eV": {"r²SCAN+rVV10": [-6.04, -4.43], "HSE06+rVV10": [-6.59, -4.02]}, "about": "This is the lowest form that was found from starts near the plain cut. One whose atoms have hopped to other sites could be lower.", "largest_move_as_the_opening_relaxed_A": 0.24}, "free_atom_moment_muB": {"r²SCAN+rVV10": 4.0, "HSE06+rVV10": 4.0, "rev-vdW-DF2": 2.0, "RPBE": 2.0}, "outcome": "In r²SCAN+rVV10 the opening holds the atom 8.2 eV more tightly than the perfect sheet does, so getting away costs more than passing.", "energies": {"barrier_from_above_eV": {"r²SCAN+rVV10": 1.37, "HSE06+rVV10": 1.49, "rev-vdW-DF2": 1.48, "RPBE": 1.51}, "binding_energy_eV": {"r²SCAN+rVV10": 9.26, "HSE06+rVV10": 9.64, "rev-vdW-DF2": 9.34, "RPBE": 8.5}, "top_over_the_free_atom_eV": {"r²SCAN+rVV10": -7.89, "HSE06+rVV10": -8.15, "rev-vdW-DF2": -7.87, "RPBE": -6.99}, "deepest_minimum_over_the_solid_metal_eV": {"r²SCAN+rVV10": -3.31}, "top_over_the_solid_metal_eV": {"r²SCAN+rVV10": -1.93}, "deepest_minimum_over_an_adatom_on_the_perfect_sheet_eV": {"r²SCAN+rVV10": -8.25, "HSE06+rVV10": -8.53, "rev-vdW-DF2": -8.25, "RPBE": -8.04}, "top_over_an_adatom_on_the_perfect_sheet_eV": {"r²SCAN+rVV10": -6.88, "HSE06+rVV10": -7.04, "rev-vdW-DF2": -6.78, "RPBE": -6.52}}, "agreement": {"barrier_from_above": "The 4 functionals span 0.14 eV (10% of r²SCAN+rVV10's value), and agree on the sign.", "binding_energy": "The 4 functionals span 1.14 eV (12% of r²SCAN+rVV10's value), and agree on the sign.", "top_over_the_free_atom": "The 4 functionals span 1.16 eV (15% of r²SCAN+rVV10's value), and agree on the sign."}, "rates": {"about": "log₁₀ of the passages a second of an atom at the upper landing, by Arrhenius's law with an assumed, and not calculated, attempt frequency of 10¹³ per second. It leaves out getting away on the far side, and the atom's leaving by easier ways.", "at_100_C": {"r²SCAN+rVV10": -5.5, "HSE06+rVV10": -7.1, "rev-vdW-DF2": -7.0, "RPBE": -7.4, "spread_in_decades": 1.9}, "at_400_C": {"r²SCAN+rVV10": 2.7, "HSE06+rVV10": 1.8, "rev-vdW-DF2": 1.9, "RPBE": 1.7, "spread_in_decades": 1.0}}, "landing_from_above": {"height_A": 1.19, "nearest_neighbours_A": {"N": [2.04, 2.04], "B": [2.43, 2.43]}, "guest_hirshfeld_moment_muB": 1.21, "guest_bader_charge_e": 1.6, "largest_move_of_a_sheet_atom_A": 0.53, "cell_moment_muB": {"r²SCAN+rVV10": 2.0, "HSE06+rVV10": 2.0, "rev-vdW-DF2": 2.0, "RPBE": 2.0}, "highest_filled_and_lowest_empty_level_from_the_upper_vacuum_eV": {"r²SCAN+rVV10": [-3.48, -2.54], "HSE06+rVV10": [-3.76, -2.41]}}, "top_of_the_path": {"height_A": 0.0, "nearest_neighbours_A": {"N": [1.99, 1.99], "B": [2.31, 2.32, 2.6, 2.6]}, "guest_hirshfeld_moment_muB": 1.13, "guest_bader_charge_e": 1.73, "largest_move_of_a_sheet_atom_A": 0.83, "cell_moment_muB": {"r²SCAN+rVV10": 0.0, "HSE06+rVV10": 0.0, "rev-vdW-DF2": 0.0, "RPBE": 0.0}, "highest_filled_and_lowest_empty_level_from_the_upper_vacuum_eV": {"r²SCAN+rVV10": [-3.66, -2.56], "HSE06+rVV10": [-3.96, -2.43]}, "energy_of_bending_the_sheet_alone_eV": 1.62}, "path": {"about": "From above to below, in r²SCAN+rVV10. Energies count from the landing from above, and the images' include the smearing's entropy.", "steps": [{"minimum_eV": 0.0, "height_A": 1.19, "nearest_neighbours_A": {"N": [2.04, 2.04], "B": [2.43, 2.43]}}, {"hop": "climbed", "top_eV": 1.37, "images_height_A": [1.19, 1.05, 0.0, -0.93, -1.13, -1.19], "images_eV": [0.0, 0.12, 1.37, 0.35, 0.11, 0.0], "images_cell_moment_muB": [2.0, 2.0, 2.0, 2.0, 0.0, 2.0]}, {"minimum_eV": 0.0, "height_A": -1.19, "nearest_neighbours_A": {"N": [2.04, 2.04], "B": [2.43, 2.43]}}], "crosses_this_far_from_the_axis_A": 0.5, "higher_paths_tops_eV": [1.45]}, "structures": {"about": "Cartesian positions in Å, from r²SCAN+rVV10, of the guest and of 24 of the sheet's atoms about its way.", "cell": [[14.996, 0.0, 0.0], [-7.498, 12.987, 0.0], [0.0, 0.0, 14.0]], "empty": ["B -1.95 2.53 0.00", "N -0.71 1.88 0.00", "N -1.90 3.98 0.00", "B 1.90 -3.95 0.00", "B 0.79 -1.63 0.00", "N 1.93 -2.51 0.00", "B 1.81 0.13 0.00", "N 3.14 -0.41 0.00", "B 0.60 2.41 0.00", "N 1.81 1.63 0.00", "B -0.63 4.66 0.00", "N 0.61 3.90 0.00", "B 3.19 -1.84 0.00", "B 4.37 0.33 0.00", "B 3.07 2.43 0.00", "N -4.39 -0.34 0.00", "B -4.35 -1.78 0.00", "N -3.07 -2.48 0.00", "B -3.17 0.42 0.00", "N -1.98 -0.32 -0.01", "N -3.20 1.85 0.00", "B -0.57 -3.87 0.00", "B -1.79 -1.72 0.00", "N -0.51 -2.38 0.00"], "landing_from_above": ["Zr -0.26 0.13 1.45", "B -1.86 2.55 0.28", "N -0.60 1.92 0.51", "N -1.88 3.98 0.06", "B 1.87 -3.97 0.00", "B 0.64 -1.81 0.31", "N 1.87 -2.52 0.11", "B 1.89 0.35 0.33", "N 3.12 -0.36 0.13", "B 0.63 2.57 0.23", "N 1.88 1.80 0.20", "B -0.62 4.70 -0.02", "N 0.64 3.99 0.00", "B 3.13 -1.81 0.08", "B 4.37 0.36 0.02", "B 3.13 2.53 0.04", "N -4.39 -0.37 0.05", "B -4.38 -1.81 -0.04", "N -3.14 -2.55 -0.02", "B -3.13 0.34 0.26", "N -1.95 -0.44 0.47", "N -3.11 1.80 0.25", "B -0.62 -3.97 0.02", "B -1.91 -1.83 0.20", "N -0.62 -2.53 0.18"], "top_of_the_path": ["Zr -0.39 0.23 0.00", "B -1.90 2.58 0.32", "N -0.67 2.02 0.81", "N -1.89 4.01 0.14", "B 1.90 -3.98 -0.03", "B 0.73 -1.79 0.07", "N 1.93 -2.55 0.05", "B 1.92 0.26 -0.06", "N 3.17 -0.39 -0.03", "B 0.60 2.59 0.46", "N 1.82 1.73 0.27", "B -0.63 4.71 0.16", "N 0.64 4.00 0.23", "B 3.18 -1.83 0.01", "B 4.40 0.35 0.04", "B 3.09 2.49 0.17", "N -4.41 -0.36 -0.16", "B -4.39 -1.81 -0.18", "N -3.15 -2.55 -0.24", "B -3.18 0.35 -0.33", "N -2.08 -0.43 -0.82", "N -3.10 1.79 -0.01", "B -0.61 -3.92 -0.16", "B -1.94 -1.81 -0.46", "N -0.59 -2.44 -0.26"]}, "notes_on_the_results": {"doubts": ["A fresh run at the top of the path ended 0.14 eV over the relaxation's electronic state. The lower energy is given, and the other runs there started from the fresh one."]}, "run_times": ["relaxation with r²SCAN+rVV10 in our DFT code (2 atoms): 4 s on 8 vCPUs (AMD EPYC).", "starting structures, relaxed by the learned potential PET-MAD-S 1.6 (70 atoms): 67 s on 4 vCPUs (AMD EPYC).", "r²SCAN+rVV10 relaxations in our DFT code, with searches for lower electronic states, 21 runs (70 to 71 atoms): 45 to 200 s each on 16 vCPUs (AMD EPYC).", "a search for resting places and paths, by the learned potential PET-MAD-S 1.6 (71 atoms): 385 s on 8 vCPUs (Intel Xeon).", "r²SCAN+rVV10 climbing elastic band in our DFT code, with a search for lower electronic states at its top, 2 runs (71 atoms): 466 to 878 s each on 16 vCPUs (AMD EPYC).", "single points in our DFT code, with searches for lower electronic states, by r²SCAN+rVV10, rev-vdW-DF2, RPBE, 4 runs (1 to 71 atoms): 96 to 153 s each on 16 vCPUs (AMD EPYC).", "HSE06+rVV10 single point in our DFT code, started from r²SCAN+rVV10's, with searches for lower electronic states, 4 runs (1 to 71 atoms): 24 to 33 s each on one H200.", "single points in our DFT code, with searches for lower electronic states, by r²SCAN+rVV10 (70 atoms): 28 s on 16 vCPUs (AMD EPYC).", "r²SCAN+rVV10 single points of the free atom in our DFT code, from 2 starts of its spin, with searches for lower electronic states (1 atoms): 140 s on 8 vCPUs (AMD EPYC).", "rev-vdW-DF2 single points of the free atom in our DFT code, from 2 starts of its spin, with searches for lower electronic states (1 atoms): 121 s on 8 vCPUs (AMD EPYC).", "RPBE single points of the free atom in our DFT code, from 2 starts of its spin, with searches for lower electronic states (1 atoms): 100 s on 8 vCPUs (AMD EPYC).", "HSE06+rVV10 single points of the free atom in our DFT code, from 2 starts of its spin, with searches for lower electronic states (1 atoms): 246 s on 8 vCPUs (AMD EPYC).", "r²SCAN+rVV10 relaxation of the solid metal in our DFT code (2 atoms): 12 s on 8 vCPUs (AMD EPYC)."]}